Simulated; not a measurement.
{"material": "amorphous SnO₂", "defect": "electrons trapped by the film itself, singly and as a closed-shell pair", "method": "These results are calculated by density functional theory, in the hybrid HSE06 unless a key names another functional. The film is modelled by 6 periodic cells, with no surface, which were chosen from 8 for a low energy and a wide gap. First the learned potential PET-MAD-S 1.6 quenched them from the melt at about 60 K/ps, with springs to keep hot anions from pairing. r²SCAN then aged each by keeping whichever of over 100 local disturbances lowered it, and r²SCAN+rVV10 relaxed it to zero stress. Plain r²SCAN then relaxed its atoms once more. Each site is one cell, with the deepest trap that was found in it at each charge. A pair can lie elsewhere than a single carrier, or switch several bonds, so U needn't be one trap's. Our plane-wave PAW DFT code relaxed each charge at fixed volume and spin, first in r²SCAN (500 eV) from distorted starts and from the neighbouring charges' structures, and then in HSE06 (450 eV) from the best of those, at the k-point (¼, ¼, ¼), with Γ too for the band edges. Spin–orbit coupling and zero-point motion are left out. Charged cells have Kumagai and Oba's correction, and vertical levels that of Gake et al., both in our own code, with the film's dielectric constants from perturbation theory in r²SCAN, at Γ in one to three of its cells.", "known_error": "In our tests, mostly on vacancies, H and main-group guests in oxides and nitrides, a site's thermodynamic level in HSE06 moved by 0.05 eV in VASP at the same structures (root mean square), by 0.2 in a cell four times as large, and by 0.2 with 60% more starts, which moved a mean of six sites by 0.1. Most hardly moved, and a few by 1 eV or more. Those starts moved HSE06's vertical levels by 0.4 eV, and formation energies in both HSE06 and r²SCAN by 0.2, apart from two sites in Si₃N₄. Where we compared them, HSE06's gaps of such cells lay from about 1.5 eV under measured ones (SiO₂ and AlN) to about 1 over (Nb₂O₅), so whether a level near an edge is in a real film's gap isn't settled.", "check_against_measurements": "In HSE06, eleven vertical levels in amorphous oxides were 0.9 eV from measured absorption, photoemission and detrapping energies (root mean square), which misses our bar of 0.6, though an absorption also has the attraction that these leave out. The error in a change was 1.2 eV, against 2.1 for predicting none. HSE06's thermodynamic levels in two silicate glasses failed against redox potentials in melts: under 80% of pairs were in order, and changes were worse than predicting none. A melt compensates each charge and these cells don't, and the errors follow the defect's charge, by about 1 eV for each unit.", "definitions": "A level is the Fermi level at which two relaxed charges are equal in energy, whatever barrier lies between them. A vertical level keeps the atoms of its first charge, and has no attraction between electron and hole. Each method's edges are its own highest filled and lowest empty levels of the same cell with nothing added. They can be tail states, and they and the film's own traps can lie on the miscoordinated atoms that a fast quench leaves. U is the level at which a charge gains an electron less that at which it loses one. A carrier counts as spread if under about half of it lies in a sphere of 15 atoms' volume. So small a cell can't hold a shallow, hydrogen-like state. A state with no unpaired electron is spin-restricted. Each method has its own state of each charge, which is the lowest that it found, except that one with a spread carrier has to be 0.7 eV lower to count. Charges that weren't tried can be lower, as the film itself can trap further carriers. A bond is any contact within 0.45 Å of the covalent radii's sum that no third atom bridges at over 80°.", "charges_tried": ["0", "−1", "−2"], "sites": 6, "levels": [{"charges": "0/−1", "above_valence_edge_in_hse06_ev": null, "below_conduction_edge_in_hse06_ev": null, "above_valence_edge_by_site_in_hse06_ev": [null, null, null, null, null, null], "notes_on_hse06": ["At all 6 sites there is no value, as a carrier is spread over the cell at charge −1."]}, {"charges": "−1/−2", "above_valence_edge_in_hse06_ev": null, "below_conduction_edge_in_hse06_ev": null, "above_valence_edge_by_site_in_hse06_ev": [null, null, null, null, null, null], "notes_on_hse06": ["At 5 of the 6 sites there is no value, as a carrier is spread over the cell at charge −1 and −2.", "At 1 of the 6 sites there is no value, as a carrier is spread over the cell at charge −1."]}, {"charges": "0/−2", "above_valence_edge_in_hse06_ev": {"mean": 3.43, "sites": 1}, "below_conduction_edge_in_hse06_ev": {"mean": -1.13, "sites": 1}, "above_valence_edge_by_site_in_hse06_ev": [null, null, null, null, 3.43, null], "above_valence_edge_in_r2scan_ev": {"mean": 2.54, "sites": 1}, "notes_on_hse06": ["At 5 of the 6 sites there is no value, as a carrier is spread over the cell at charge −2.", "At 1 of the 6 sites it lies above the conduction edge, so charge −2 is at best metastable."]}], "vertical_levels": [{"from_charge": "−2", "to_charge": "−1", "above_valence_edge_in_hse06_ev": {"mean": 1.86, "sites": 1}, "below_conduction_edge_in_hse06_ev": {"mean": 0.44, "sites": 1}, "above_valence_edge_by_site_in_hse06_ev": [null, null, null, null, 1.86, null], "notes_on_hse06": ["At 5 of the 6 sites there is no value, as a carrier lay away from the defect, the orbital nearest the gap wasn't the defect's, the changed state wasn't found on it, or a calculation failed. The mean leaves such sites out."]}], "states_in_hse06": [{"charge": "0", "sites_where_it_is_the_lowest_of_the_charges_tried_somewhere_in_the_gap": 6, "sites_by_unpaired_electrons": {"0": 6}}, {"charge": "−1", "sites_by_where_its_carriers_lie": {"some spread over the cell": 6}, "sites_where_it_is_the_lowest_of_the_charges_tried_somewhere_in_the_gap": 0}, {"charge": "−2", "sites_by_where_its_carriers_lie": {"some spread over the cell": 5, "bound": 1}, "sites_where_it_is_the_lowest_of_the_charges_tried_somewhere_in_the_gap": 0, "sites_by_unpaired_electrons": {"0": 1}}], "film": {"cells": 6, "atoms_in_a_cell": {"O": 70, "Sn": 35}, "atoms_of_all_its_cells_by_number_of_bonds_in_r2scan": {"O": {"2": 32, "3": 369, "4": 19}, "Sn": {"5": 31, "6": 161, "7": 18}}, "density_in_r2scan_rvv10_g_per_cm3": 6.65, "static_dielectric_constant_in_r2scan": 14.85, "electronic_dielectric_constant_in_r2scan": 4.44, "gap_in_hse06_ev": 2.31, "gap_in_r2scan_ev": 1.22}, "run_times": ["a batch of r²SCAN relaxations in our DFT code, 38 runs (105 atoms): 14 to 711 s each on 16 vCPUs (AMD EPYC).", "a batch of r²SCAN single points in our DFT code, 6 runs (105 atoms): 9 to 14 s each on 16 vCPUs (AMD EPYC).", "a batch of HSE06 relaxations in our DFT code, 25 runs (105 atoms): 86 to 2,442 s each on 16 vCPUs (AMD EPYC).", "a batch of HSE06 single points in our DFT code, 7 runs (105 atoms): 34 to 235 s each on 16 vCPUs (AMD EPYC)."]}